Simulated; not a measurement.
{"material": "amorphous Al₇₁Na₂₉ oxide", "nominal_atomic_percent": {"Al": 32.13, "Na": 13.12, "O": 54.75}, "how_its_cells_were_made": "The learned potential PET-MAD-S 1.6 cooled 6 melts of about 100 atoms (starting temperature 3100 to 3800 K) at 69 to 84 K/ps, with its pressure corrected to DFT's, to 45% of their starting temperature, and then to 300 K in a few ps. VASP, in r²SCAN+rVV10 without spin, then relaxed each glass's atoms and volume at 0 K. Springs kept the hot anions from pairing. So fast a quench leaves more disorder than a real glass has, and the composition may really crystallise or unmix.", "cell": "Number 6 of 6. One cell's values scatter about the glass's.", "atoms_in_the_cell": {"Al": 33, "Na": 13, "O": 56}, "structure": {"method": "A learned potential's quench, last relaxed in r²SCAN+rVV10 by our DFT code.", "cubic_cell_side_angstrom": 10.766, "positions_angstrom": {"Al": [[1.23, 7.43, 3.49], [1.15, 9.62, 1.3], [2.68, 4.98, 5.33], [8.51, 7.89, 2.96], [3.34, 10.54, 10.48], [7.0, 0.05, 9.48], [7.79, 3.2, 10.23], [1.81, 1.19, 2.62], [6.36, 2.44, 6.48], [9.25, 9.21, 8.2], [6.84, 4.99, 7.55], [5.87, 7.7, 4.01], [7.49, 7.61, 6.25], [4.65, 6.9, 7.09], [1.13, 9.41, 8.92], [3.13, 9.62, 4.69], [9.7, 6.42, 7.77], [3.39, 7.77, 9.61], [10.51, 8.62, 5.26], [3.0, 2.86, 0.04], [4.14, 10.01, 7.8], [6.81, 5.15, 2.01], [5.17, 2.1, 9.24], [9.69, 0.07, 3.33], [0.01, 3.9, 9.68], [9.23, 1.64, 8.18], [9.39, 4.9, 1.48], [7.12, 9.88, 1.72], [5.13, 5.29, 9.97], [6.96, 1.89, 3.37], [10.03, 2.9, 3.94], [5.61, 4.47, 4.4], [0.13, 3.6, 6.72]], "Na": [[1.77, 7.62, 6.8], [3.82, 1.85, 5.13], [0.84, 0.61, 5.8], [1.62, 4.23, 2.7], [4.32, 7.25, 1.56], [7.49, 7.4, 10.53], [0.33, 7.18, 10.66], [9.62, 5.7, 4.64], [4.44, 10.38, 2.39], [9.63, 0.39, 0.28], [7.77, 0.04, 5.78], [2.54, 5.01, 8.41], [2.35, 1.97, 7.97]], "O": [[9.42, 7.63, 9.02], [6.46, 0.61, 2.29], [7.23, 9.71, 0.01], [5.99, 5.8, 0.61], [2.47, 2.56, 1.66], [2.5, 10.73, 1.21], [8.76, 9.62, 2.38], [3.62, 6.17, 10.15], [6.58, 8.37, 2.43], [10.51, 4.82, 8.09], [9.42, 2.65, 9.72], [3.26, 6.11, 6.52], [0.08, 9.64, 7.55], [7.96, 3.98, 1.01], [1.75, 5.91, 4.12], [9.84, 10.19, 4.94], [1.8, 3.84, 6.36], [7.16, 4.27, 9.06], [5.87, 5.97, 3.45], [9.74, 3.67, 5.47], [0.29, 0.1, 2.23], [1.74, 7.78, 9.01], [6.22, 1.61, 4.94], [5.49, 5.89, 8.25], [8.39, 6.3, 2.07], [5.79, 7.36, 5.88], [3.84, 1.39, 10.2], [7.75, 7.79, 4.54], [0.02, 2.01, 7.5], [0.75, 2.01, 3.85], [8.07, 6.14, 7.06], [1.54, 8.69, 4.81], [4.5, 3.64, 10.07], [6.4, 4.21, 6.02], [10.22, 7.7, 3.68], [6.54, 3.63, 3.12], [2.63, 10.39, 8.82], [1.52, 8.01, 1.88], [3.99, 8.96, 10.74], [4.95, 2.41, 7.53], [0.41, 9.64, 10.48], [4.22, 8.27, 8.07], [10.43, 5.08, 0.13], [10.33, 7.24, 6.35], [7.83, 1.92, 7.23], [2.83, 0.31, 3.78], [3.53, 10.33, 6.23], [1.66, 3.32, 9.75], [10.13, 4.24, 2.85], [8.75, 0.04, 8.9], [7.9, 9.02, 7.12], [4.32, 8.58, 3.91], [3.94, 4.08, 4.54], [6.77, 1.76, 10.03], [8.78, 1.63, 3.47], [5.49, 0.01, 8.6]]}}, "density": {"method": "The volume that VASP's r²SCAN+rVV10 gave after the learned potential's quench.", "known_error": "It was 4% from the measured density (root mean square) in 45 oxide glasses and dense films.", "g_per_cm3": 2.78}, "thermal_conductivity": {"method": "Calculated by the harmonic theory of Allen and Feldman, in r²SCAN+rVV10 without spin, by our plane-wave PAW DFT code. That relaxed the cell's atoms again at its volume, to 0.003 eV/Å, and found its force constants by perturbation theory, at 500 eV and Γ. They were interpolated to 4×4×4 wavevectors, with the long-ranged forces of the Born charges. A mode's diffusivity sums its couplings to the others by the heat flux, and we gave that sum's delta function a Gaussian's standard deviation of 1.3 meV, which is four spacings of the lower half of the modes. The modes have Bose–Einstein statistics, and the structure is frozen at every temperature. Anharmonicity, the long free paths of sound waves, any electrons' heat and a film's interfaces are left out.", "known_error": "It usually reads low, and it failed its check on films. For about 55 bulk oxide glasses at room temperature, it gave a median 0.8 of the measured value, and 0.65 to 1.1 for eight in ten. About a quarter of those were measured as diffusivities, which we multiplied by our own heat capacities. For 19 oxide and nitride films the median was 0.8 too, but that range was 0.5 to 1.6, and it predicted the changes between one laboratory's films no better than assuming none. In–Zn and In–Ga–Zn oxides read 0.45 to 0.75, and no oxide of Hf or Zr could be checked. Other temperatures are nearly unchecked, and the cold values can be much lower still, as Si₃N₄'s was at 100 K.", "at_300_k_w_per_m_k": 1.2, "along_x_y_and_z_at_300_k_w_per_m_k": [1.22, 1.21, 1.17], "by_temperature_w_per_m_k": {"100 K": 0.55, "150 K": 0.805, "200 K": 0.984, "250 K": 1.11, "300 K": 1.2, "400 K": 1.32, "500 K": 1.39, "600 K": 1.43}}, "dielectric_response": {"method": "Perturbation theory in r²SCAN+rVV10 by our DFT code, on a shifted 2×2×2 mesh, with the ions' part from the harmonic modes at Γ. One soft mode can dominate that part in a cell.", "known_error": "These weren't themselves checked against measurements. In 356 oxide cells both constants were a median 2% above those of a method in VASP, whose static constant erred by about 25% against measured oxides. That one was 1.6 to 1.8 times too high for five of nine films with much La or Zr, and only 0.4 to 0.6 of the four highest measured constants, those of Nb₂O₅, SrTa₂O₆, LaLuO₃ and a bismuth borate.", "electronic_dielectric_constant": 2.56, "static_dielectric_constant": 8.84, "mean_born_charges_e": {"Al": 2.56, "Na": 1.07, "O": -1.76}}, "run_times": ["r²SCAN+rVV10 relaxation, perturbation theory with a field and Allen–Feldman sums in our DFT code (102 atoms): 297 s on 16 vCPUs (AMD EPYC)."]}